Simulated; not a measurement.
{"formula": "Sr3La4Te8", "space_group": "C2/m", "property": "electric field gradients and quadrupole couplings", "method": {"name": "r²SCAN+rVV10", "program": "dft", "known_error": "In our tests on 74 crystals, 83 quadrupole couplings of various elements lay typically 10% from the measured ones, and within 25% four times in five, though small ones can be far off."}, "notes": ["Spin–orbit coupling is left out, which can move the gradients at and beside Te. In our tests it moved some heavy elements' by next to nothing, and Bi's in Bi₂Se₃ by over half."], "caution": "Some of these results are doubtful; see the notes after them.", "structure": {"cell": {"a": 13.025, "b": 13.047, "c": 9.202, "beta": 134.72}, "sites": [["Sr", "2a", 0, 0, 0], ["Sr", "4e", 0.25, 0.25, 0], ["La", "2b", 0, 0.5, 0], ["La", "2d", 0, 0.5, 0.5], ["La", "4f", 0.25, 0.25, 0.5], ["Te", "4g", 0, 0.2512, 0], ["Te", "4h", 0, 0.2499, 0.5], ["Te", "4i", 0.2507, 0, 0.5038], ["Te", "4i", 0.2554, 0, 0.0043]], "relaxed_in": "r²SCAN+rVV10", "starting_structure": "a calculated one from the Alexandria database"}, "values": {"sites": null}, "ground_state": {"method": "r²SCAN+rVV10", "program": "dft", "energy_above_hull_meV_per_atom": 44, "magnetic_order": "none"}, "notes_on_the_results": {"notes": ["The gradients are for atoms at rest. Vzz is the tensor's principal value of largest size, in 10²¹ V/m², and η its asymmetry. C_Q is the size of eQVzz/h, for ¹³⁹La, which has spin 7/2 and Q = +206 mb (Stone, IAEA, INDC(NDS)-0833, 2021). A site's number counts its element's sites in the structure's order. None is given as a value, since a gradient at La didn't settle.", "At La1, Vzz = ±1.98 and η = 0.98, so ¹³⁹La has C_Q = 9.86 MHz and its highest NQR line at 1.90 MHz. A coarser mesh of k-points changes it by 18%.", "At La2, Vzz = −1.54 towards a neighbouring Te and η = 0.87, so ¹³⁹La has C_Q = 7.66 MHz and its highest NQR line at 1.51 MHz. A coarser mesh of k-points changes it by 5%.", "The gradient at La3 didn't settle, since its Vzz of about +1.55 changes by 0.40 on a coarser mesh of k-points.", "Vzz at other sites: Sr1 −0.58 (with η = 0.90, so of unsure sign), Sr2 +0.92, Te1 −2.95 (with η = 0.91, so of unsure sign), Te2 +3.54, Te3 −3.54, Te4 −2.95.", "At another element's site that isn't called unsure, a coarser mesh of k-points may change the gradient by up to a quarter, or by 0.04 × 10²¹ V/m² where it is small."]}, "run_times": {"this_property": ["r²SCAN+rVV10 single point with electric field gradients, 2 runs (15 atoms): 61 s (7×7×7 k-mesh) and 63 s (192 k-points) on 16 vCPUs (Intel Xeon)."]}}